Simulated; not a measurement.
{"formula": "SrTe", "space_group": "Fm-3m", "property": "the elastic constants, and the bulk, shear and Young's moduli", "method": {"name": "small strains, starting from the crystal as relaxed in PBE+D3", "program": "our DFT code", "run_in": "PBE+D3", "as_run": ["Our DFT code strained the relaxed crystal, in PBE+D3."], "in_general": "The cell is strained slightly along each independent direction, its atoms are relaxed, and the elastic constants are read from the stresses, in the ground state's own method and magnetic order. The moduli are Hill's means for a dense polycrystal at 0 K. They say how a perfect crystal gives at first, and nothing of when it yields or breaks. Our DFT code, VASP or ABINIT gives the forces and stresses, and our own scripts fit the constants to them. Outside our DFT code they also relax the atoms, and they correct VASP's stress for its cutoff."}, "notes": ["Our DFT code strained the relaxed crystal, in PBE+D3."], "values": {"bulk_modulus_in_GPa": 36, "shear_modulus_in_GPa": 22, "Young's_modulus_in_GPa": 55}, "structure": {"cell": {"a": 6.617}, "sites": [["Sr", "4a", 0, 0, 0], ["Te", "4b", 0.5, 0.5, 0.5]], "relaxed_in": "PBE+D3", "starting_structure": "a calculated one from the Materials Project"}, "notes_on_the_results": {"notes": ["Elastic constants in GPa (atoms relaxed under strains of about 1%): C₁₁ = 89.4, C₁₂ = 9.2, C₄₄ = 14.6.", "A polycrystal, by Hill's mean: bulk modulus 35.9 GPa, shear modulus 22.2 GPa, Young's modulus 55.2 GPa, Poisson's ratio 0.24."]}, "run_times": {"this_calculation": ["Our DFT code, PBE+D3 relaxation in a fixed cell for the elastic constants, 2 runs (2 atoms, 6×6×6 k-mesh, 1 step): 2 to 3 s each on 4 vCPUs (Intel Xeon)."]}}